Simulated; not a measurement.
{"formula": "CdZnTe2", "space_group": "Cm", "property": "surface energy and band edges", "of": {"face": "(1 1 -1)", "terminations": ["CdZnTe2, with CdZnTe2 at 1.28 Å beneath it as cut", "CdZnTe2, with CdZnTe2 at 1.28 Å beneath it as cut"]}, "method": {"name": "r²SCAN+rVV10 on a slab, with HSE06 for the band edges that are marked so", "program": "dft", "known_error": "In our tests on ten faces, ionisation energies were on average 0.4 eV off in HSE06 and 0.8 in r²SCAN, and up to 1.1 and 1.7 too low (MgO), and seven faces' affinities 0.3 and 0.4 eV off on average, and up to 0.9 and 1.2; the surface energy is untested."}, "notes": ["The cut breaks 3.1 Cd–Te (2.79 to 2.80 Å) and 3.1 Zn–Te (2.65 to 2.68 Å) bonds per nm², for the two new faces together.", "The slab's two sides end in the same planes, but their atoms may lie differently, so its energy and stress are their means, and any pair of numbers has one for each.", "The slab is bare and stoichiometric. A learned potential (PET-OMat) chose its cut and starting positions, from which r²SCAN+rVV10 relaxed it, with its middle held. A reconstruction may have been missed.", "The remaining notes are on the crystal's structure and ground state.", "The gap in r²SCAN+rVV10 is typically 20 to 30% too narrow, by our tests.", "With spin–orbit coupling a gap in r²SCAN+rVV10 is usually too narrow, so it needn't be nearer the real one than the gap without."], "structure": {"cell": {"a": 16.469, "b": 4.433, "c": 7.714, "beta": 117.39}, "sites": [["Cd", "2a", 0, 0, 0], ["Cd", "2a", 0.2414, 0, 0.9093], ["Zn", "2a", 0.4921, 0, 0.4873], ["Zn", "2a", 0.7496, 0, 0.4172], ["Te", "2a", 0.0501, 0, 0.6985], ["Te", "2a", 0.3097, 0, 0.3185], ["Te", "2a", 0.5676, 0, 0.248], ["Te", "2a", 0.8088, 0, 0.7966]], "relaxed_in": "r²SCAN+rVV10", "starting_structure": "a calculated one from the Alexandria database", "slab": {"atoms": 40, "thickness_A": 19.2, "surface_cell": {"a": 8.53, "b": 8.59, "gamma": 117.4}}}, "values": {"mean_surface_energy_J_per_m2": 0.35, "ionisation_energy_eV": [5.45, 5.4], "electron_affinity_eV": [4.04, 4.0], "ionisation_energy_hse06_eV": [5.69, 5.64], "electron_affinity_hse06_eV": [3.85, 3.8], "mean_tensile_surface_stress_averaged_over_directions_N_per_m": 0.3, "outer_atoms_move_out_from_slab_middle_A": [{"Te": 0.23, "Cd": -0.59, "Zn": -0.71}, {"Te": {"least": 0.08, "greatest": 0.4}, "Zn": -0.73, "Cd": -0.58}]}, "ground_state": {"method": "r²SCAN+rVV10", "program": "dft", "energy_above_hull_meV_per_atom": 19, "magnetic_order": "none"}, "notes_on_the_results": {"notes": ["The values leave out spin–orbit coupling, which takes the crystal's gap from 1.41 to 1.16 eV, and can move both band edges.", "The remaining notes are on the crystal's structure and ground state.", "Another structure of this formula, one from the Materials Project in space group I-42d, lies 15 meV per atom below the crystal."]}, "run_times": {"this_property": ["The learned potential PET-OMat, first guess at the structure, which DFT may not use (8 atoms): 12 s on 4 vCPUs (AMD EPYC).", "The learned potential PET-OMat, screening and relaxations of candidate slabs, 3 runs (at most 128 atoms): from 44 s (1 face) to 2.8 min (14 faces) on 16 vCPUs, summing to 4.3 min.", "r²SCAN+rVV10 relaxation in a fixed cell, 6 runs (cell with vacuum): from 17 s (24 atoms, 4 k-points, 4 steps) to 84 s (64 atoms, 6 k-points, 5 steps) on 16 vCPUs (AMD EPYC), summing to 4.8 min.", "r²SCAN+rVV10 single point, 9 runs (cell with vacuum): from 22 s (40 atoms, 4 k-points) to 49 s (64 atoms, 6 k-points) on 16 vCPUs (AMD EPYC), summing to 5.1 min.", "r²SCAN+rVV10 single point, 5 runs: from 12 s (8 atoms, 44 k-points) to 37 s (40 atoms, 2 k-points, cell with vacuum) on 4 vCPUs (AMD EPYC), summing to 1.9 min.", "r²SCAN+rVV10 single point with band energies, 3 runs (cell with vacuum): from 88 s (40 atoms, 9 k-points, bands at 20 k-points) to 2.9 min (64 atoms, 6 k-points, bands at 17 k-points) on 16 vCPUs (AMD EPYC), summing to 6.9 min.", "r²SCAN+rVV10 single point with band energies, 2 runs (8 atoms, bands at 1 k-point): 9 s (36 k-points) and 13 s (72 k-points) on 4 vCPUs (AMD EPYC).", "HSE06 single point (8 atoms, 72 k-points): 19 s on 16 vCPUs (AMD EPYC).", "HSE06 single point, 3 runs (cell with vacuum): from 55 s (24 atoms, 4 k-points) to 2.6 min (40 atoms, 4 k-points) on 16 vCPUs (AMD EPYC), summing to 4.9 min.", "Together these used 7.2 vCPU-hours.", "These runs were for 3 cuts of its faces together."]}}